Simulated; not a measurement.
{"formula": "ZrNi4Zn", "space_group": "F-43m", "property": "surface energy and work function", "of": {"face": "(1 0 0)", "terminations": ["Zn, with 2 Ni at 0.85 Å beneath it as cut", "2 Ni, with Zr at 0.83 Å beneath it as cut"]}, "method": {"name": "r²SCAN on a slab", "program": "dft", "known_error": "In our r²SCAN tests, work functions were 0.2 eV too low on average and up to 0.7 (37 faces of 16 crystals), and five elements' mean surface energies within 21% of measurement; compounds' are untested."}, "notes": ["The slab has no spin, so any moment that Ni would take up at the face is left out.", "The surface stress is rough: in our test on one face of a metal, it went from 0.8 to 1.9 N/m with the mesh and the thickness.", "The cut breaks 26.6 Ni–Zn (2.78 Å), 17.8 Ni–Ni (2.39 Å), 17.8 Zr–Ni (2.78 Å) and 8.9 Zr–Zn (2.91 Å) bonds per nm², for the two new faces together.", "The slab's two sides differ, so its energy and stress are their means, and any pair of numbers is in the order of the terminations.", "The slab is bare and stoichiometric. A learned potential (PET-OMat) chose its cut and starting positions, from which r²SCAN relaxed it, with its middle held. A reconstruction may have been missed, and no other thickness was tried."], "values": {"mean_surface_energy_J_per_m2": 2.29, "work_function_eV": [4.65, 4.69], "mean_tensile_surface_stress_averaged_over_directions_N_per_m": 2.0, "outer_atoms_move_out_from_slab_middle_A": [{"Zn": -0.21}, {"Ni": -0.08}]}, "structure": {"cell": {"a": 6.711}, "sites": [["Zr", "4a", 0, 0, 0], ["Ni", "16e", 0.6241, 0.6241, 0.6241], ["Zn", "4c", 0.25, 0.25, 0.25]], "relaxed_in": "r²SCAN", "starting_structure": "a calculated one from the Materials Project", "slab": {"atoms": 30, "thickness_A": 16.8, "surface_cell": {"a": 4.75, "b": 4.75, "gamma": 90.0}}}, "ground_state": {"method": "r²SCAN", "program": "dft", "energy_above_hull_meV_per_atom": 0, "magnetic_order": "none"}, "notes_on_the_results": {"notes": ["Another cut of this face gives 2.24 J/m²."]}, "run_times": {"this_property": ["The learned potential PET-OMat, first guess at the structure, which DFT may not use (6 atoms): 10 s on 4 vCPUs (AMD EPYC).", "The learned potential PET-OMat, screening and relaxations of candidate slabs, 3 runs (at most 112 atoms): from 41 s (1 face) to 3.9 min (7 faces) on 16 vCPUs (AMD EPYC), summing to 6.1 min.", "r²SCAN relaxation in a fixed cell, 6 runs (cell with vacuum): from 22 s (24 atoms, 64 k-points, 5 steps) to 1.9 min (48 atoms, 40 k-points, 4 steps) on 16 vCPUs (AMD EPYC), summing to 6.0 min.", "r²SCAN single point, 8 runs: from 23 s (24 atoms, 144 k-points, cell with vacuum) to 2.1 min (60 atoms, 81 k-points, cell with vacuum) on 16 vCPUs (AMD EPYC), summing to 9.3 min.", "r²SCAN single point, 3 runs (6 atoms): from 60 s (2,448 k-points) to 2.4 min (3,024 k-points) on 4 vCPUs (AMD EPYC), summing to 4.7 min.", "Together these used 6.0 vCPU-hours.", "These runs were for 6 cuts of its faces together."]}}